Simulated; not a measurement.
{"step": "CH3O* → CH3* + O*", "face": "HfSi(210)", "about": "Part of a network of reactions for the thermal atomic layer deposition of HfSi on itself. The slab was cut from the crystal at rev-vdW-DF2's lattice (a = 6.878, b = 3.778, c = 5.234 Å), and is 6.0 Å thick, with its lowest 42% of atoms held and Si outermost. In rev-vdW-DF2 it had the lowest surface energy of 39 endings of 9 low-index faces that aren't polar, each in its smallest cell, at chemical potentials midway between those of the film's equilibria with its two neighbouring solids. In rev-vdW-DF2's tests of this slab with Cl, CO and an adatom, a finer k-mesh than the energies' moved an energy of adsorption by up to 0.004 eV (0.2%), a wider cell (where the site was the same) by 0.009 eV (0.5%), and more held layers by 0.07 eV (4.1%), where the percentages are of those energies' mean size.", "method": "Plane-wave PAW DFT in our DFT code. rev-vdW-DF2 made the structures and vibrations, from starts that learned potentials proposed, and r²SCAN+rVV10, optB88-vdW and RPBE are single points on those structures. optB88-vdW is close kin to rev-vdW-DF2, so their agreement shows little, and RPBE has no dispersion, so it binds large fragments too weakly. A star marks what is adsorbed. Each fragment is alone in its cell on a clean face, where a film that grows is crowded and rough. Energies are electronic, with no zero-point energy unless they say so. The slab is Hf24Si24, with its lowest 20 atoms held, in a cell of 1.07 nm² by 22.5 Å, with a dipole correction. Its k-mesh is 2×2 shifted for structures and 3×3 for energies, which are extrapolated from a Gaussian smearing of 0.2 eV. Each energy had a search for lower electronic states. rev-vdW-DF2's also tested for a magnet, and the other methods have spin only where it found one. Wavenumbers are with the slab held still, so by the reduced mass the stretch of a bond to one of its atoms is too low, by up to about half where that atom is much the lighter. Reactants and products are each at their lowest found, and apart, from runs that aren't among those timed here. Atoms count as bonded within 1.22 times the sum of their covalent radii plus 0.1 Å, and hollows of different stacking aren't told apart.", "search": "The learned potential PET-MAD began 18 scans and 40 guesses with the bonds half made, and refined the lowest, which it also tried at 24 other places. Another learned potential climbed from 32 copies of the lowest tops. DFT tried 4 of the lowest paths, and a lower one may exist. Moves between sites and conformers are taken to be faster than the step. One calculator jumped between all these structures, which is the likely cause of any warning on its trajectory's energy.", "known_errors": ["Against 15 barriers of small molecules on Ru, Rh, Ir and NiAl, derived from measurements (three are those of functionals that match molecular beams, one of them RPBE), the mean absolute error was 0.41 eV (46% of the mean size) in rev-vdW-DF2, 0.50 (55%) in r²SCAN+rVV10, 0.35 (39%) in optB88-vdW and 0.16 (18%) in RPBE. On average rev-vdW-DF2 put the 7 from the gas 0.56 eV (77%) too low, the 5 splittings on the surface 0.29 eV (31%) too low and the 3 recombinations 0.28 eV (22%) too high. In rev-vdW-DF2, 29 differences between them of over 0.2 eV (0.87 on average) were 58% off, and 86% had the right sign. So rev-vdW-DF2 missed our pass mark (0.2 eV and 25%, with differences under 50% off and 85% right in sign). RPBE met it. Trends between faces are barely tested. No measured case had a halogen, a precursor or a large ligand, or was on Mo or a silicide.", "A random 162 steps were searched again on PET-MAD alone, about three times as hard and from another seed. In rev-vdW-DF2 its top was over 0.1 eV lower (about 14% of a typical barrier) in 24, and that much higher in 11. Only 10 of the lower ones were converged saddles that lead to the products, and those were at most 0.5 eV lower.", "As a test of the program alone, VASP made r²SCAN+rVV10 single points on the same structures for 1099 steps of smaller fragments without spin. Its barriers differed from our DFT code's by a mean 0.004 eV (0.6% of their mean size), and by at most 0.03."], "outcome": "The top is a saddle that was converged on DFT's forces, with a negative curvature along its mode. DFT relaxations from its two sides gave the structures before and after it. Those could stop at 0.05 eV/Å, so either may be a shelf and no true minimum.", "top_above_the_reactants_eV": {"rev-vdW-DF2": 1.31, "r²SCAN+rVV10": 1.29, "optB88-vdW": 1.32, "RPBE": 1.66, "range": "0.37 eV, 27% of their mean size (0.03 eV without RPBE)"}, "reaction_energy_eV": {"rev-vdW-DF2": -0.91, "r²SCAN+rVV10": -1.04, "optB88-vdW": -0.85, "RPBE": -0.4, "range": "0.64 eV, 80% of their mean size (0.19 eV without RPBE)", "signs": "agree"}, "rates": {"about": "By transition-state theory, at kT/h over the highest in free energy of the top and the two sides, with no tunnelling, diffusion or count of equivalent paths. Where two fragments meet, a constant is per site, and is to be multiplied by both coverages. The adsorbate's atoms vibrate harmonically on a rigid slab, with imaginary modes and those under 50 cm⁻¹ raised to that, which understates the entropy of what is loosely bound.", "°C": [200, 300, 400], "forward": {"rev-vdW-DF2_zero_point_change_to_the_top_eV": -0.12, "rev-vdW-DF2_prefactor_over_the_top_at_300_°C_per_s": "2.1e+12", "log10_rate_constant_per_s": {"rev-vdW-DF2": [-0.5, 1.8, 3.5], "r²SCAN+rVV10": [-0.2, 2.1, 3.7], "optB88-vdW": [-0.5, 1.8, 3.4], "RPBE": [-4.2, -1.2, 0.8], "range": [4.0, 3.3, 2.9], "range_without_RPBE": [0.3, 0.3, 0.3]}}, "backward": {"rev-vdW-DF2_zero_point_change_to_the_top_eV": -0.03, "rev-vdW-DF2_prefactor_over_the_top_at_300_°C_per_s": "1.2e+14", "log10_rate_constant_per_s": {"rev-vdW-DF2": [-9.4, -5.2, -2.3], "r²SCAN+rVV10": [-10.5, -6.1, -3.0], "optB88-vdW": [-8.8, -4.7, -1.8], "RPBE": [-7.7, -3.8, -1.1], "range": [2.8, 2.3, 1.9], "range_without_RPBE": [1.7, 1.4, 1.2]}}}, "in_rev-vdW-DF2": {"apart": {"CH3O*": "O to 1 Hf", "CH3*": "C to 2 Hf and 1 Si; H to 1 Hf (×2)", "O*": "O to 2 Hf and 1 Si"}, "along_the_path": {"before": {"eV_against_the_top_on_the_structures_mesh": -0.94, "parting_C1–O5_Å": 1.46, "bonded": "O to 2 Hf and 1 Si"}, "top": {"eV_against_the_top_on_the_structures_mesh": 0.0, "parting_C1–O5_Å": 1.96, "bonded": "O to 2 Hf and 1 Si"}, "after": {"eV_against_the_top_on_the_structures_mesh": -2.0, "parting_C1–O5_Å": 2.89, "bonded": "C to 1 Hf; O to 2 Hf and 1 Si"}}, "at_the_top": {"bonds_to_the_slab_Å": {"O5–Si(s)": [1.81], "O5–Hf(s)": [2.17, 2.25]}, "own_bonds_Å": {"C1–H2": 1.09, "C1–H3": 1.09, "C1–H4": 1.1}, "bader_charge_e": -1.19, "bader_charges_e": {"C1": -0.01, "H2": 0.07, "H3": 0.06, "H4": 0.01, "O5": -1.32}, "work_function_eV": {"clean": 4.4, "with_it": 4.07}, "d_band_centre_of_the_bonded_atoms_when_clean_eV": 1.42, "moment_of_the_cell_μB": 0.5, "largest_move_of_a_slab_atom_Å": 0.2, "wavenumbers_cm-1": "478i 86 99 103 224 346 418 650 702 990 1341 1367 2921 3108 3194", "structure_Å": "C1 0.00 0.00 2.34; H2 0.35 -1.01 2.54; H3 0.45 0.82 2.89; H4 -1.08 0.10 2.15; O5 1.03 0.24 0.69; Hf(s) 2.10 -1.02 -0.84; Hf(s) -0.85 0.35 -0.40; Si(s) 1.44 1.85 -0.03"}}, "doubts": ["Some of these results are doubtful; see the notes after them."], "notes_on_the_results": {"doubts": ["The top has a force of 0.38 eV/Å in the run that gave its energy."]}, "run_times": ["a search for a fragment's poses with the learned potential PET-MAD (53 atoms): 149 s on 16 vCPUs (Intel Xeon).", "a search for a step's saddles with the learned potential PET-MAD (53 atoms): 838 s on 16 vCPUs (AMD EPYC).", "rev-vdW-DF2 search for a saddle and its ends in our DFT code, with the learned potential PET-MAD choosing the steps, 2 runs (53 atoms): 585 to 640 s each on 16 vCPUs (AMD EPYC).", "rev-vdW-DF2 relaxation of a slab in our DFT code (48 atoms): 69 s on 16 vCPUs (Intel Xeon).", "rev-vdW-DF2 single point on a slab in our DFT code, with a search for lower electronic states, 3 runs (48 to 53 atoms): 25 to 268 s each on 16 vCPUs (AMD EPYC, Intel Xeon).", "r²SCAN+rVV10 single point on a slab in our DFT code, with a search for lower electronic states, 2 runs (48 to 53 atoms): 90 to 219 s each on 16 vCPUs (AMD EPYC).", "optB88-vdW single point on a slab in our DFT code, with a search for lower electronic states, 2 runs (48 to 53 atoms): 50 to 358 s each on 16 vCPUs (AMD EPYC, Intel Xeon).", "RPBE single point on a slab in our DFT code, with a search for lower electronic states, 2 runs (48 to 53 atoms): 24 to 214 s each on 16 vCPUs (AMD EPYC, Intel Xeon).", "searches for saddles and their ends with a learned potential, and not DFT (53 atoms): 31 s on one shared H100.", "rev-vdW-DF2 force constants of an adsorbate by finite differences in our DFT code (53 atoms): 589 s on 16 vCPUs (Intel Xeon)."]}